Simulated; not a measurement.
{"formula": "V4CoIr3", "space_group": "I4/mmm", "property": "Bader charges", "method": {"name": "r²SCAN, with Bader's analysis of the density", "program": "our DFT code", "known_error": "In our tests on over 100 crystals, our DFT code's and VASP's mean charges of an element differed by 0.01 e in the median, and by about 0.3 e at most, in perchlorates, where our DFT code's match a calculation with all the electrons."}, "notes": ["Sites are numbered by element in the order of the structure's list, and are given only where an element's atoms differ by 0.05 e or more.", "A Bader charge is not an oxidation state: in a salt it's usually smaller, and in an alloy it also counts how the atoms share the space.", "Our own script averages the atoms' charges, and gives any maximum of the density on a bond between two like atoms of a non-metal or metalloid to those atoms.", "Electrons between the atoms, as in an electride, count as an atom's unless the density has a maximum there.", "The values leave out spin–orbit coupling.", "The remaining notes are on the crystal's structure and ground state.", "r²SCAN puts the magnetic metals Cr, Fe and Co too low in energy beside many of their compounds, so one that has been made can seem unstable, most of all where that element is among its competing phases.", "r²SCAN can give a metal moments that are too large, or that the real one lacks, and can choose the wrong order."], "caution": "The crystal's structure or ground state is in some doubt; see the notes after the results.", "values": {"mean_charges_e": {"V": 1.13, "Co": -0.43, "Ir": -1.37}, "charges_of_unlike_sites_e": {"Ir1": -1.71, "Ir2": -1.2}, "mean_basin_volumes_Å3": {"V": 9.3, "Co": 12.7, "Ir": 18.8}}, "structure": {"cell": {"a": 3.861, "c": 14.275}, "sites": [["V", "8g", 0, 0.5, 0.1222], ["Co", "2a", 0, 0, 0], ["Ir", "2b", 0, 0, 0.5], ["Ir", "4e", 0, 0, 0.248]], "relaxed_in": "r²SCAN", "starting_structure": "a calculated one from the Alexandria database"}, "ground_state": {"method": "r²SCAN", "program": "our DFT code", "energy_above_hull_meV_per_atom": 84, "magnetic_order": "antiferromagnetic"}, "notes_on_the_results": {"notes": ["The remaining notes are on the crystal's structure and ground state.", "In its magnetic order, a distortion strains the crystal by up to 0.5% and shifts atoms by up to 0.03 Å, which is averaged out in the structure that is given."]}, "run_times": {"this_property": ["Our DFT code, r²SCAN single point with Bader charges (16 atoms, 588 k-points, spin-polarised): 2.2 min on 16 vCPUs (AMD EPYC)."]}}